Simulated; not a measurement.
{"formula": "Cu3NbSe2S2", "space_group": "Cmm2", "property": "point defect", "of": {"defect": "Co on Nb's site"}, "method": {"name": "HSE06 supercell at one k-point, with the atoms held where r²SCAN left them after a search in PBEsol, and corrected for its size", "program": "VASP 6.6.1, with our DFT code for the band gap and the permittivities, and pydefect 0.10.1 for the correction", "known_error": "Twelve levels of V to Ni in five semiconductors, none an oxide or halide, lay 0.2 eV too near the valence band on average and up to 0.75."}, "notes": ["Charges from +2 to −4 were calculated, in a supercell of 48 atoms whose images lie 9.8 Å apart. There, at one mean-value k-point, away from Γ, VASP relaxed 35 defect structures with PBEsol, and then, with r²SCAN, the best at each charge that the defect held. A relaxation stops, often at its first step in the second functional, once it is predicted to gain under 4 meV more in the first or 8 meV in the second, and that gain is counted. One that runs out of steps may have up to 50 meV left. The size correction (after Kumagai and Oba) uses a static permittivity of 6.8 to 6.9 by axis.", "VASP then ran HSE06 on four of the defect's structures and on the perfect cell, with the atoms held. Those are the states that were stable in r²SCAN or might become so, with any other spin that lay lowest in PBEsol but that neither of the two could hold, and the hybrid hasn't tested any other charge. The valence-band top is the perfect cell's highest level, moved by r²SCAN's step from its k-point to the true top, and the gap of 2.3 eV is HSE06's by our DFT code.", "Where Co has a partly filled d or f shell, its levels are less sure, since its structures and spins come from semilocal functionals, and a hybrid too can misplace such a shell.", "Only the nearest neighbours are listed, so longer bonds may be left out.", "The remaining notes are on the crystal's structure and ground state.", "r²SCAN puts Cu's and Ag's filled d levels too high, so such a compound's gap is typically 0.6 to 1.1 eV too narrow, and can close."], "caution": "Some of these results are doubtful; see the notes after them.", "values": {"host_band_gap_eV": 2.32, "stable_charges": [1, 0, -1, -2], "transition_levels": [{"charges": "+1/0", "above_valence_band_eV": 0.1, "below_conduction_band_eV": 2.21}, {"charges": "0/-1", "above_valence_band_eV": 0.49, "below_conduction_band_eV": 1.83}, {"charges": "-1/-2", "above_valence_band_eV": 1.92, "below_conduction_band_eV": 0.4}]}, "structure": {"cell": {"a": 7.763, "b": 8.004, "c": 5.568}, "sites": [["Cu", "2a", 0, 0, 0], ["Cu", "4c", 0.25, 0.25, 0.4815], ["Nb", "2a", 0, 0, 0.4952], ["Se", "4d", 0.2585, 0, 0.7445], ["S", "4e", 0, 0.2344, 0.2519]], "relaxed_in": "r²SCAN", "starting_structure": "a calculated one from the Materials Project"}, "ground_state": {"method": "r²SCAN", "program": "our DFT code", "energy_above_hull_meV_per_atom": 0, "magnetic_order": "none"}, "notes_on_the_results": {"notes": ["As the Fermi level rises through the gap, the defect's charge goes from +1 to 0, then −1, then −2. (+1/0) lies 0.10 eV above the valence-band top and 2.21 eV below the conduction-band bottom. (0/−1) lies 0.49 eV above the valence-band top and 1.83 eV below the conduction-band bottom. (−1/−2) lies 1.92 eV above the valence-band top and 0.40 eV below the conduction-band bottom.", "Counting from the valence-band top, the study from r²SCAN's energies, in the same gap, has (+1/0) at 0.32 eV; (0/−1) at 1.09 eV; (−1/−2) at 2.20 eV.", "At a charge of −2, with four unpaired electrons and 71% of the atoms' spin on one Co, it has 2 S at 2.30 Å, 2 Se at 2.43 Å and 6 Cu at 2.68 to 2.77 Å, where Nb had 2 S at 2.31 Å, 2 Se at 2.44 Å and 6 Cu at 2.76 to 2.81 Å. At a charge of −1, with five unpaired electrons and 57% of the atoms' spin on one Co, it has 2 S at 2.28 Å, 2 Se at 2.41 Å and 6 Cu at 2.66 to 2.77 Å, where Nb had 2 S at 2.31 Å, 2 Se at 2.44 Å and 6 Cu at 2.76 to 2.81 Å. At a charge of 0, it has 2 S at 2.14 Å, 2 Se at 2.26 Å and 6 Cu at 2.69 to 2.85 Å, where Nb had 2 S at 2.31 Å, 2 Se at 2.44 Å and 6 Cu at 2.76 to 2.81 Å. At a charge of +1, with three unpaired electrons and 75% of the atoms' spin on one Co, it has 2 S at 2.21 Å, 2 Se at 2.36 Å and 6 Cu at 2.66 to 2.74 Å, where Nb had 2 S at 2.31 Å, 2 Se at 2.44 Å and 6 Cu at 2.76 to 2.81 Å.", "In r²SCAN another spin lay about as low at a charge of 0. The hybrid may not have been run with that spin, so such a charge may be more stable than it seems here.", "The level (+1/0) lies so near the valence-band top that the charge +1 may not be stable."]}, "run_times": {"this_property": ["Our DFT code, r²SCAN single point (8 atoms, 48 k-points): 9 s on 4 vCPUs (AMD EPYC).", "Our DFT code, HSE06 single point with band energies (8 atoms, 54 k-points, bands at 7 k-points): 76 s on 16 vCPUs (AMD EPYC).", "Our DFT code, r²SCAN single point with band energies (8 atoms, 108 k-points, bands at 4 k-points): 10 s on 4 vCPUs (AMD EPYC).", "Our DFT code, r²SCAN DFPT Γ-point phonons, permittivity and Born charges with their ground state (8 atoms, 96 k-points, further k-points of its own for the field's response): 42 s on 16 vCPUs (AMD EPYC).", "pydefect, finite-size charge corrections, 41 runs: 2 to 3 s each on 4 vCPUs, summing to 95 s.", "Its runs, timed or not, include those on the perfect crystal, and the semilocal search for the defect's structures."]}}